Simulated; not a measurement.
{"formula": "KScF4", "space_group": "C2/m", "property": "orbital make-up of the electronic states", "method": {"name": "r²SCAN, with Löwdin's projections of the states", "program": "our DFT code", "known_error": "In our tests on 61 crystals, our DFT code and VASP agreed within 0.05 eV on a centre and 1 point on a share nine times in ten, but another choice of orbitals often changes a share by 10 to 60% of itself, and typically moves a centre by 0.1 eV, or by 0.3 for an early metal's d and 0.7 for a metal's p."}, "notes": ["Our DFT code projects the states on free atoms' orbitals, made orthogonal by Löwdin's method, and our own script averages over energy, so counts and shares are approximate.", "A shell's centre is the mean energy of the middle 80% of its filled states, over all its element's atoms, and its marks are the means around their 10% and 90% points. Its count includes its share of the bonds, so a formally empty shell has one too.", "What a shell has below the lowest energy that is counted, as in the 2s bands of N, O and F, is left out, so its count can be short.", "Energies are from the valence-band top, and states are counted down to −12 eV, or −17 for K 3p. A shell may have gaps between its marks, so its centre is a mean and needn't be a level. Weight in a distant band can pull a mark far out, and the centre too.", "The shares of the highest filled and the lowest empty state are means over any states that are degenerate with them. Those within 0.3 eV can differ, since a flatter band nearby can outweigh that state.", "The rest of the states lies in shells that aren't named, such as most elements' outer s, or in no orbital, as between the atoms. Most metals' empty p shells aren't projected on, so their neighbours' counts and shares take in part of that weight.", "The d shell of Sc is wide enough to take in part of the neighbours' states, so its weight in the filled states can be too high.", "The remaining notes are on the crystal's structure and ground state.", "The gap of a halide in r²SCAN is typically 25 to 35% too narrow, by our tests."], "values": {"filled_shells": {"K 3p": {"electrons_per_atom": 6.0, "centre_eV": -9.03, "lower_mark_eV": -9.1, "upper_mark_eV": -9.0}, "Sc 3d": {"electrons_per_atom": 1.0, "centre_eV": -1.96, "lower_mark_eV": -3.0, "upper_mark_eV": -0.8}, "F 2p": {"electrons_per_atom": 5.6, "centre_eV": -1.13, "lower_mark_eV": -2.5, "upper_mark_eV": -0.2}}, "shares_within_0.3_eV_of_the_valence_band_top_percent": {"F 2p": 98, "Sc 3d": 1, "the rest": 1}, "shares_within_0.3_eV_of_the_conduction_band_bottom_percent": {"Sc 3d": 96, "F 2p": 3, "the rest": 1}, "shares_of_the_highest_filled_state_percent": {"F 2p": 99, "Sc 3d": 1, "the rest": 1}, "shares_of_the_lowest_empty_state_percent": {"Sc 3d": 98, "F 2p": 1}}, "structure": {"cell": {"a": 15.524, "b": 4.08, "c": 13.325, "beta": 108.08}, "sites": [["K", "4i", 0.2446, 0, 0.1357], ["K", "4i", 0.3623, 0, 0.6357], ["Sc", "4i", 0.0268, 0, 0.8603], ["Sc", "4i", 0.1215, 0, 0.6144], ["F", "2a", 0, 0, 0], ["F", "2c", 0, 0, 0.5], ["F", "4i", 0.0449, 0, 0.7158], ["F", "4i", 0.1041, 0, 0.2175], ["F", "4i", 0.1606, 0, 0.929], ["F", "4i", 0.1794, 0, 0.504], ["F", "4i", 0.2344, 0, 0.7326], ["F", "4i", 0.3813, 0, 0.3815], ["F", "4i", 0.4715, 0, 0.1441]], "relaxed_in": "r²SCAN", "starting_structure": "a measured one from the Crystallography Open Database"}, "ground_state": {"method": "r²SCAN", "program": "our DFT code", "energy_above_hull_meV_per_atom": 11, "magnetic_order": "none"}, "notes_on_the_results": {"notes": ["The highest energy at which K 3p holds most of the states is −8.91 eV, and the next band begins 5.65 eV above that."]}, "run_times": {"this_property": ["Our DFT code, r²SCAN single point with density of states (24 atoms, 147 k-points, 980-point k-mesh for the density of states): 81 s on 16 vCPUs (AMD EPYC)."]}}